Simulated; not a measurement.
{"formula": "MnCo2Zn", "space_group": "Imm2", "property": "Bader charges", "method": {"name": "r²SCAN, with Bader's analysis of the density", "program": "our DFT code", "known_error": "In our tests on over 100 crystals, our DFT code's and VASP's mean charges of an element differed by 0.01 e in the median, and by about 0.3 e at most, in perchlorates, where our DFT code's match a calculation with all the electrons."}, "notes": ["Sites are numbered by element in the order of the structure's list, and are given only where an element's atoms differ by 0.05 e or more.", "A Bader charge is not an oxidation state: in a salt it's usually smaller, and in an alloy it also counts how the atoms share the space.", "Our own script averages the atoms' charges, and gives any maximum of the density on a bond between two like atoms of a non-metal or metalloid to those atoms.", "Electrons between the atoms, as in an electride, count as an atom's unless the density has a maximum there.", "The remaining notes are on the crystal's structure and ground state.", "r²SCAN puts the magnetic metals Cr, Fe and Co too low in energy beside many of their compounds, so one that has been made can seem unstable, most of all where that element is among its competing phases.", "r²SCAN can give a metal moments that are too large, or that the real one lacks, and can choose the wrong order."], "values": {"mean_charges_e": {"Mn": 0.48, "Co": -0.23, "Zn": -0.03}, "charges_of_unlike_sites_e": {"Co1": -0.26, "Co2": -0.2}, "mean_basin_volumes_Å3": {"Mn": 11.4, "Co": 12.6, "Zn": 12.4}}, "structure": {"cell": {"a": 3.017, "b": 4.065, "c": 7.985}, "sites": [["Mn", "2a", 0, 0, 0], ["Co", "2a", 0, 0, 0.4817], ["Co", "2b", 0, 0.5, 0.7535], ["Zn", "2b", 0, 0.5, 0.2315]], "relaxed_in": "r²SCAN", "starting_structure": "a calculated one from the Alexandria database"}, "ground_state": {"method": "r²SCAN", "program": "our DFT code", "energy_above_hull_meV_per_atom": 41, "magnetic_order": "ferromagnetic"}, "run_times": {"this_property": ["Our DFT code, r²SCAN single point with Bader charges (4 atoms, 4,320 k-points, spin-polarised): 82 s on 16 vCPUs (Intel Xeon)."]}}